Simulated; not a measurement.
{"formula": "AuCN", "space_group": "P6mm", "property": "Bader charges", "method": {"name": "r²SCAN+rVV10, with Bader's analysis of the density", "program": "our DFT code", "known_error": "In our tests on over 100 crystals, our DFT code's and VASP's mean charges of an element differed by 0.01 e in the median, and by about 0.3 e at most, in perchlorates, where our DFT code's match a calculation with all the electrons."}, "notes": ["A Bader charge is not an oxidation state: in a salt it's usually smaller, and in an alloy it also counts how the atoms share the space.", "Our own script averages the atoms' charges, and gives any maximum of the density on a bond between two like atoms of a non-metal or metalloid to those atoms.", "The values leave out spin–orbit coupling.", "The remaining notes are on the crystal's structure and ground state.", "With spin–orbit coupling a gap in r²SCAN+rVV10 is usually too narrow, so it needn't be nearer the real one than the gap without."], "caution": "The crystal's structure or ground state is in some doubt; see the notes after the results.", "structure": {"cell": {"a": 3.325, "c": 5.073}, "sites": [["Au", "1a", 0, 0, 0], ["C", "1a", 0, 0, 0.3804], ["N", "1a", 0, 0, 0.6082]], "relaxed_in": "r²SCAN+rVV10", "starting_structure": "a calculated one from the Materials Project"}, "values": {"mean_charges_e": {"Au": 0.43, "C": 0.97, "N": -1.4}, "mean_basin_volumes_Å3": {"Au": 22.6, "C": 9.7, "N": 16.3}}, "ground_state": {"method": "r²SCAN+rVV10", "program": "our DFT code", "energy_above_hull_meV_per_atom": 396, "magnetic_order": "none"}, "notes_on_the_results": {"notes": ["The remaining notes are on the crystal's structure and ground state.", "At its size, the gap in r²SCAN+rVV10 is typically 20 to 40% too narrow, by our tests, and can be under half the real one."]}, "run_times": {"this_property": ["Our DFT code, r²SCAN+rVV10 single point with Bader charges (3 atoms, 968 k-points): 6 s on 4 vCPUs (AMD EPYC)."]}}